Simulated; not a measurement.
{"formula": "YCo2Al5", "space_group": "Immm", "property": "electric field gradients and quadrupole couplings", "method": {"name": "r²SCAN", "program": "dft", "known_error": "In our tests on 74 crystals, 83 quadrupole couplings of various elements lay typically 10% from the measured ones, and within 25% four times in five, though small ones can be far off."}, "notes": ["The gradients are for atoms at rest. Vzz is the tensor's principal value of largest size. A coupling is the size of eQVzz/h, for the isotope's tabulated quadrupole moment Q (Stone, IAEA, INDC(NDS)-0833, 2021). A site's number counts its element's sites in the structure's order.", "The remaining notes are on the crystal's structure and ground state.", "r²SCAN puts the magnetic metals Cr, Fe and Co too low in energy beside many of their compounds, so one that has been made can seem unstable, most of all where that element is among its competing phases."], "caution": "Some of these results are doubtful; see the notes after them.", "structure": {"cell": {"a": 3.895, "b": 7.009, "c": 9.435}, "sites": [["Y", "2a", 0, 0, 0], ["Co", "4j", 0.5, 0, 0.26], ["Al", "2d", 0.5, 0, 0.5], ["Al", "8l", 0, 0.1896, 0.3384]], "relaxed_in": "r²SCAN", "starting_structure": "a calculated one from the Alexandria database"}, "values": {"sites": {"Y": {"Vzz_1e21_V_per_m2": 9.43, "asymmetry": 0.08}, "Co": {"Vzz_1e21_V_per_m2": 1.15, "asymmetry": 0.21, "isotope": "59Co", "quadrupole_coupling_size_MHz": 11.7, "highest_NQR_line_MHz": 2.49}, "Al1": {"Vzz_1e21_V_per_m2": -5.4, "asymmetry": 0.02, "Vzz_axis": "along c (towards a neighbouring Co)", "isotope": "27Al", "quadrupole_coupling_size_MHz": 19.1, "highest_NQR_line_MHz": 5.74}, "Al2": {"Vzz_1e21_V_per_m2": 2.18, "asymmetry": 0.5, "Vzz_axis": "along c", "isotope": "27Al", "quadrupole_coupling_size_MHz": 7.74, "highest_NQR_line_MHz": 2.22}}}, "ground_state": {"method": "r²SCAN", "program": "dft", "energy_above_hull_meV_per_atom": 96, "magnetic_order": "none"}, "notes_on_the_results": {"notes": ["By Löwdin's projections, Al1's p orbital along the axis of Vzz holds 0.87 electrons, and the two across it 0.68 each on average; Al2's p orbital along the axis of Vzz holds 0.74 electrons, and the two across it 0.78 each on average. These counts move charge from anions to cations, so they compare only between sites with like neighbours, and to about 0.03 electron. In our tests an imbalance of under 0.2 electron followed the gradient poorly.", "At Y and Co, a coarser mesh of k-points may change the gradient by up to a quarter, or by 0.04 × 10²¹ V/m² where it is small."]}, "run_times": {"this_property": ["r²SCAN single point with electric field gradients, 2 runs (8 atoms): 9 s (1,536 k-points) and 37 s (3,600 k-points) on 16 vCPUs.", "r²SCAN single point (8 atoms, 720 k-points): 27 s on 4 vCPUs (Intel Xeon).", "Together these used 14 vCPU-minutes."]}}